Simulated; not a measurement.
{"formula": "InGa2Sn4", "space_group": "Cmmm", "property": "orbital make-up of the electronic states", "method": {"name": "r²SCAN, with Löwdin's projections of the states", "program": "our DFT code", "known_error": "In our tests on 61 crystals, our DFT code and VASP agreed within 0.05 eV on a centre and 1 point on a share nine times in ten, but another choice of orbitals often changes a share by 10 to 60% of itself, and typically moves a centre by 0.1 eV, or by 0.3 for an early metal's d and 0.7 for a metal's p."}, "notes": ["Our DFT code projects the states on free atoms' orbitals, made orthogonal by Löwdin's method, and our own script averages over energy, so counts and shares are approximate.", "A shell's centre is the mean energy of the middle 80% of its filled states, over all its element's atoms, and its marks are the means around their 10% and 90% points. Its count includes its share of the bonds, so a formally empty shell has one too.", "Energies are from the Fermi level, and states are counted down to −17 eV. A shell may have gaps between its marks, so its centre is a mean and needn't be a level. Weight in a distant band can pull a mark far out, and the centre too.", "Densities of states are of both spins, and are converged to about 5%, except beside narrow peaks and in dips. Those at the Fermi level are averaged over about 0.1 eV, so beside a steep edge they take in its tail.", "The rest of the states lies in shells that aren't named, such as most elements' outer s, or in no orbital, as between the atoms.", "These states are calculated without spin–orbit coupling, which would split In 5p and Sn 5p.", "The remaining notes are on the crystal's structure and ground state.", "r²SCAN puts grey tin, the reference for Sn, about 0.1 eV per atom too far below white tin, the metal (against the real difference in Mehl et al., arXiv:2010.07168). So a metal's formation energy can be about 0.1 eV too high for each Sn atom, as our fit to measured intermetallics also finds, with a wide scatter. That changes its energy above the hull only where elemental Sn is a competing phase."], "structure": {"cell": {"a": 5.59, "b": 11.69, "c": 5.438}, "sites": [["In", "2a", 0, 0, 0], ["Ga", "4j", 0, 0.391, 0.5], ["Sn", "4i", 0, 0.3086, 0], ["Sn", "4j", 0, 0.1401, 0.5]], "relaxed_in": "r²SCAN", "starting_structure": "a calculated one from the Alexandria database"}, "values": {"filled_shells": {"In 5s": {"electrons_per_atom": 1.5, "centre_eV": -4.34, "lower_mark_eV": -7.7, "upper_mark_eV": -1.1}, "In 5p": {"electrons_per_atom": 1.5, "centre_eV": -3.68, "lower_mark_eV": -9.3, "upper_mark_eV": -0.6}, "Ga 4s": {"electrons_per_atom": 1.2, "centre_eV": -6.08, "lower_mark_eV": -9.9, "upper_mark_eV": -1.9}, "Ga 4p": {"electrons_per_atom": 2.1, "centre_eV": -3.77, "lower_mark_eV": -8.8, "upper_mark_eV": -0.6}, "Sn 5s": {"electrons_per_atom": 1.5, "centre_eV": -6.66, "lower_mark_eV": -10.0, "upper_mark_eV": -2.2}, "Sn 5p": {"electrons_per_atom": 2.3, "centre_eV": -3.05, "lower_mark_eV": -8.1, "upper_mark_eV": -0.5}}, "states_at_the_fermi_level_per_eV_per_atom": 0.48, "mean_states_per_eV_per_atom_in_ranges_from_the_fermi_level": {"−1.5 to 0 eV": 0.51, "−0.3 to 0 eV": 0.46, "0 to 0.3 eV": 0.47, "0 to 1.5 eV": 0.45}, "shares_at_the_fermi_level_percent": {"Sn 5p": 55, "Ga 4p": 19, "Sn 5s": 8, "In 5p": 8, "In 5s": 4, "Ga 4s": 4, "the rest": 2}, "states_at_the_fermi_level_per_eV_per_atom_of_its_element": {"In 5s": 0.14, "In 5p": 0.25, "Ga 4s": 0.066, "Ga 4p": 0.31, "Sn 5s": 0.069, "Sn 5p": 0.46}}, "ground_state": {"method": "r²SCAN", "program": "our DFT code", "energy_above_hull_meV_per_atom": 165, "magnetic_order": "none"}, "notes_on_the_results": {"notes": ["Within 1.5 eV of the Fermi level the density of states, per eV and atom and averaged over about 0.1 eV, is highest (0.57) at −0.90 eV. Within 1.5 eV of the Fermi level it is lowest (0.40) at +0.90 eV."]}, "run_times": {"this_property": ["Our DFT code, r²SCAN single point with density of states (7 atoms, 7×7×7 k-mesh, 2,028-point k-mesh for the density of states): 16 s on 16 vCPUs (AMD EPYC)."]}}